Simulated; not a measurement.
{"title": "HF breaking the Ge–Ge back bond of (*Ge)₂(*GeH)Ge(OH), on Ge(100)-(2×1), with one OH and one H on each dimer, and every OH on the same side of the row, at site 2", "sort": "cleavage of a back bond", "process": "chemical etching, by neutral molecules or atoms in a vacuum, with no ions, light or solvent", "equation": "(*Ge)₂(*GeH)Ge(OH) + HF(g) → (*Ge)(*GeH)GeF(OH) + *GeH", "notation": "A star marks an atom that is bound to the rest of the solid, a dot a dangling bond, and (g) one molecule or atom in the gas.", "surface": "Ge(100)-(2×1), with one OH and one H on each dimer, and every OH on the same side of the row.", "molecules": ["HF, hydrogen fluoride"], "series": [{"series": "A molecule breaks one of a surface atom's bonds (the proton's relay: none; the surface: Ge(100)-(2×1), with one OH and one H on each dimer, and every OH on the same side of the row; the site: 2; the bond: to *Ge (a back bond); the atom's end groups: (OH); the atom's bonds to the solid: 3)", "what_changes": "the etchant", "here": "HF"}, {"series": "A molecule breaks one of a surface atom's bonds (the etchant: HF; the surface: Ge(100)-(2×1), with one OH and one H on each dimer, and every OH on the same side of the row; the site: 2; the bond: to *Ge (a back bond); the atom's end groups: (OH); the atom's bonds to the solid: 3)", "what_changes": "the proton's relay", "here": "none"}, {"series": "A molecule breaks one of a surface atom's bonds (the etchant: HF; the proton's relay: none; the surface: Ge(100)-(2×1), with one OH and one H on each dimer, and every OH on the same side of the row; the site: 2; the atom's end groups: (OH); the atom's bonds to the solid: 3; the kind of bond: one to the solid)", "what_changes": "the bond", "here": "to *Ge (a back bond)"}, {"series": "A molecule breaks one of a surface atom's bonds (the etchant: HF; the proton's relay: none; the atom's end groups: (OH); the atom's bonds to the solid: 3; the kind of bond: one to the solid)", "what_changes": "the surface and its site, and where an atom has unlike bonds the one that breaks", "here": "Ge(100)-(2×1), with one OH and one H on each dimer, and every OH on the same side of the row; site 2; (*Ge)₂(*GeH)Ge(OH); bond to *Ge (a back bond)"}], "method": {"slab": "The slab was cut from the bulk crystal, with 7 atomic layers and an H-capped back. The lowest 2 layers and their H are held. The best arrangements from annealing with the learned potential PET-MAD-S were at most 0.01 eV lower in DFT. For this record DFT relaxed all but the 32 held atoms of the slab's 84 (Ge₅₆H₂₄O₄), in a periodic cell of 11.31 by 11.31 Å at 90° (1.28 nm²) that is 25 Å high. The cell's sides and the held atoms' places were set beforehand, with our DFT code, another plane-wave PAW code.", "dft": "Plane-wave PAW DFT in VASP 6.6.1, with a cutoff of 500 eV, a 2×2 mesh of k-points shifted from Γ by 0.5 and 0.5 of a step, Gaussian smearing of 0.01 eV and a dipole correction. Each gas is one molecule in a box, at the same cutoff. The PAW datasets are VASP's F_GW_new, Ge_GW, Ge_d, H_GW and O_GW_new, whose projectors are applied in real space on slabs. Of an element's two, the one with the d shell as valence is for its atoms in the bonds that the search named, those that leave, those bound to N, O or F before the step, and a gas's. Structures were converged on r²SCAN+rVV10's own forces, to 0.045 eV/Å unless a doubt says otherwise, by our optimiser, in which a learned potential only chooses the next point. A few later relaxations took BFGS steps instead. Each energy is then a single point from a fresh start, with its total moment held at a whole number. Where a closed shell on a slab had orbitals that polarise easily, or a narrow gap, a start with opposed moments was tried too, and a triplet if that won, if the gap was narrow or, in r²SCAN+rVV10, if one atom had filled and empty levels close together. A molecule with a small gap was tried at other total moments. Other methods began from r²SCAN+rVV10's moments, and on a slab kept an open shell's total. The lowest state is given, and that search can miss a lower one. The values in HSE06-D3(BJ), rev-vdW-DF2 and RPBE are such single points on r²SCAN+rVV10's structures, and not those methods' own minima or saddles. RPBE has no dispersion term, so can put a state that dispersion binds, as it does a large adsorbed molecule, far too high. Short launches in RPBE start each run, seed its spins, and print the charges of r²SCAN+rVV10's orbitals, which they then hold still. Their energies and forces, of which VASP can warn, aren't used. HSE06's exact exchange is on VASP's coarser grid (PRECFOCK = Fast), which by an estimate puts about 1% of such cases off by 0.02 to 0.05 eV, or over 10% of a small value.", "search": "Paths were searched with the potential PET-MAD (PET-MAD-S 1.6, learned from r²SCAN without spin), with D3(BJ) added. From 2 choices of reacting atoms it relaxed 171 poses with the bonds half made, tried to climb from 21 of them to saddles, and drove the bonds from 16 other starts, and found 32 paths, repeats included. 5 of the lowest paths were then tried in DFT. The record gives one that runs downhill from the gas if there is one, and otherwise the lowest, preferring those without side reactions. Each saddle has a negative curvature in DFT, and was followed down on both sides. A lower path, or another reaction altogether, may exist. Any barrier between the gas and the path's start wasn't searched for in DFT. Beside those counts, a second search from 33 new starts, with another learned potential, offered DFT two further paths. The path that is given came from it. The lowest product was also sought by a second search, from new starts.", "clusters": "A value “on a cluster” is the slab's in HSE06-D3(BJ), plus the named method's less HSE06-D3(BJ)'s on H17FGe9O, which is cut from each structure around the reacting atoms, with H on its 13 cut bonds. A gas is its own cluster. Those runs are PySCF's, all-electron and scalar-relativistic (X2C), with density fitting and no counterpoise correction. The functionals are in x2c-TZVPPall with added diffuse functions, and the VV10 and rVV10 terms are evaluated on densities that were converged without them. Whatever the cluster leaves out, such as most of a molecule's binding by dispersion, stays the hybrid's. As a test of the cut, the change from r²SCAN+rVV10 to HSE06-D3(BJ) in the barrier differs by 0.02 eV between cluster and slab, or 1% of that value. In six steps of deposition, ωB97M-V's values on a cluster lay a mean 0.07 eV (6%) from its values on the whole slab in our DFT code, mostly binding more, and 0.19 eV (25%) for one adsorption.", "zero_point_terms": "They are harmonic, from the vibrations of 12 atoms at and around the reacting bonds, with all the others held. DFT's are from central differences of 0.03 Å, which soften the turning of an X–H, so that a free H₂'s or HF's reads up to about 200i cm⁻¹. "}, "known_errors": ["Where 17 saddles from the same search were set against experiments, mostly for small molecules on silicon and metals, r²SCAN+rVV10's energy from the gas was off by 0.38 eV on average (70% of their mean size), and too low in 16. Against seven measured activation energies of eliminations from silanes, halodisilanes and germanes in the gas, r²SCAN+rVV10 with zero-point terms was off by 0.18 eV on average (8%), and missed our mark on the changes between like reactions (0.28 eV off, or about 100% of their mean size). On those molecules ωB97M-V (7%) and CCSD(T) (5%) met our marks. The highest step of one atom's removal didn't predict the measured activation energies of eight whole etches of Si and SiO₂, and missed our mark. Three of those, all by halogens or their atoms, had a stage for which no path to a stable product was found, and the other five were off by 0.8 eV on average (about 80%). These checks, and any counts of repeated searches, are from calculations in our DFT code, another code. The quickest 26 of 28 steps that were searched afresh in both codes had the same sort of outcome, though in one a search found only a part of the path. Their r²SCAN+rVV10 barriers and other energies differed by a mean 0.018 eV (under 2%), and by at most 0.05 eV but for two reaction energies (0.13 and 0.28 eV), whose searches probably found different products. The other 2 weren't compared.", "In a random 44 steps with a whole barrier, a harder search from another seed moved that by a mean 0.04 eV (3%), and lowered no highest saddle by over 0.05 eV, but in two it found only a barrier 0.3 or 0.5 eV (5 or 48%) higher. Of eight with a partial or stray path, it lowered one by 1.05 eV (75% of those barriers' mean). Of 11 with no barrier, it gave a saddle in one. ", "Energies are electronic ones, extrapolated to no smearing, with no zero-point, thermal or entropy terms and no spin–orbit coupling. They hold for this slab and coverage, and the slab's size wasn't varied for this case."], "reacting_bonds": {"mechanism_searched": "The reacting Ge atom gains F, and the Ge atom from which it parts gains H.", "site_and_mechanism": "directly", "bonds_to_form": ["Ge49–F85", "Ge42–H86"], "bonds_to_break": ["F85–H86", "Ge49–Ge42"]}, "outcome": "One saddle was found on the path.", "values": [{"quantity": "barrier", "definition": "The energy of the saddle less that of the path's start.", "eV": {"r²SCAN+rVV10": 1.84, "HSE06-D3(BJ)": 1.99, "rev-vdW-DF2": 1.74, "RPBE": 1.85, "ωB97M-V on a cluster": 2.01}, "agreement": "The slab's 3 methods with dispersion span 0.25 eV, or 14% of r²SCAN+rVV10's value.", "zero_point_term_to_add_eV": {"r²SCAN+rVV10": -0.09}}, {"quantity": "saddle's energy from the gas", "definition": "The energy of the saddle less that of the reactants apart. It's negative where the saddle lies below the gas's level.", "eV": {"r²SCAN+rVV10": 1.01, "HSE06-D3(BJ)": 1.25, "rev-vdW-DF2": 0.95, "RPBE": 1.4, "ωB97M-V on a cluster": 1.27}, "agreement": "The slab's 3 methods with dispersion agree on the sign, and span 0.30 eV, or 30% of r²SCAN+rVV10's value. RPBE, without dispersion, has the same sign as r²SCAN+rVV10.", "zero_point_term_to_add_eV": {"r²SCAN+rVV10": 0.0}}, {"quantity": "reverse barrier", "definition": "The energy of the saddle less that of the path's end.", "eV": {"r²SCAN+rVV10": 1.14, "HSE06-D3(BJ)": 1.14, "rev-vdW-DF2": 0.99, "RPBE": 1.03, "ωB97M-V on a cluster": 1.31}, "agreement": "The slab's 3 methods with dispersion span 0.15 eV, or 13% of r²SCAN+rVV10's value.", "zero_point_term_to_add_eV": {"r²SCAN+rVV10": -0.02}}, {"quantity": "adsorption energy", "definition": "The energy of the path's start less that of the reactants apart. It's negative where the gas binds, before it reacts. Only places near the reacting sites were searched.", "eV": {"r²SCAN+rVV10": -0.83, "HSE06-D3(BJ)": -0.75, "rev-vdW-DF2": -0.79, "RPBE": -0.45, "ωB97M-V on a cluster": -0.74}, "agreement": "The slab's 3 methods with dispersion agree on the sign, and span 0.08 eV, or 10% of r²SCAN+rVV10's value. RPBE, without dispersion, has the same sign as r²SCAN+rVV10.", "zero_point_term_to_add_eV": {"r²SCAN+rVV10": 0.09}}, {"quantity": "reaction energy", "definition": "The energy of the path's end less that of the reactants apart. It's negative where the step releases energy. The product is the minimum in which this path ends, and may not be the lowest.", "eV": {"r²SCAN+rVV10": -0.13, "HSE06-D3(BJ)": 0.11, "rev-vdW-DF2": -0.04, "RPBE": 0.37, "ωB97M-V on a cluster": -0.04}, "agreement": "The slab's 3 methods with dispersion disagree on the sign, and span 0.24 eV, or 185% of r²SCAN+rVV10's value. RPBE, without dispersion, has the opposite sign to r²SCAN+rVV10.", "zero_point_term_to_add_eV": {"r²SCAN+rVV10": 0.02}}, {"quantity": "reaction energy to the lowest product found", "definition": "The same equation's energy, to the lowest product found, which another step's search on this surface had reached, and DFT relaxed again here. No path to that product was calculated. This case's series take this value. Its route or site: directly. In it Ge41 is bonded to H86, Ge36, Ge33 and Ge56; Ge49 is bonded to O73, F85, Ge52 and Ge42; F85 is bonded to Ge49; H86 is bonded to Ge41.", "eV": {"r²SCAN+rVV10": -0.2, "HSE06-D3(BJ)": 0.05, "rev-vdW-DF2": -0.11, "RPBE": 0.29}, "agreement": "The slab's 3 methods with dispersion disagree on the sign, and span 0.25 eV, or 125% of r²SCAN+rVV10's value. RPBE, without dispersion, has the opposite sign to r²SCAN+rVV10."}], "rate_constants": {"about": "log₁₀ of rates in s⁻¹ over one saddle at one site, by harmonic transition-state theory. Each takes its method's energies, and r²SCAN+rVV10's quantum vibrations of the atoms that the zero-point terms cover, with those under 50 cm⁻¹ raised to that. The spread is that of the methods with dispersion. It isn't the whole error, since tunnelling, other paths, anharmonic motion and the other atoms' entropy are left out. None is given where a barrier is too low for the theory, or from a molecule that the method binds by under 3kT. They haven't been checked against measurements, and aren't rates of growth or etching.", "tables": [{"of": "From the gas over the saddle. It's for a free site and an ideal gas at 1 Torr, and holds while adsorbed molecules mostly desorb again. None is given where they would mostly fill the site.", "rates": [{"celsius": 250, "log10_per_second": {"r²SCAN+rVV10": -7.0, "HSE06-D3(BJ)": -9.3, "rev-vdW-DF2": -6.5, "RPBE": -10.8, "ωB97M-V on a cluster": -9.5}, "spread_in_decades": 3.0}, {"celsius": 600, "log10_per_second": {"r²SCAN+rVV10": -3.2, "HSE06-D3(BJ)": -4.6, "rev-vdW-DF2": -2.9, "RPBE": -5.5, "ωB97M-V on a cluster": -4.7}, "spread_in_decades": 1.8}]}, {"of": "From the path's start over the saddle. The molecule can desorb instead, so this doesn't rank gases by how readily they react.", "rates": [{"celsius": 25, "log10_per_second": {"r²SCAN+rVV10": -16.8, "HSE06-D3(BJ)": -19.5, "rev-vdW-DF2": -15.2, "RPBE": -17.1, "ωB97M-V on a cluster": -19.8}, "spread_in_decades": 4.6}, {"celsius": 250, "log10_per_second": {"r²SCAN+rVV10": -4.1, "HSE06-D3(BJ)": -5.6, "rev-vdW-DF2": -3.2, "RPBE": -4.3, "ωB97M-V on a cluster": -5.8}, "spread_in_decades": 2.6}, {"celsius": 600, "log10_per_second": {"r²SCAN+rVV10": 2.7, "HSE06-D3(BJ)": 1.8, "rev-vdW-DF2": 3.2, "RPBE": 2.6, "ωB97M-V on a cluster": 1.7}, "spread_in_decades": 1.5}]}, {"of": "Backwards from the path's end over the saddle.", "rates": [{"celsius": 25, "log10_per_second": {"r²SCAN+rVV10": -6.3, "HSE06-D3(BJ)": -6.3, "rev-vdW-DF2": -3.8, "RPBE": -4.4, "ωB97M-V on a cluster": -9.2}, "spread_in_decades": 5.4}, {"celsius": 250, "log10_per_second": {"r²SCAN+rVV10": 1.9, "HSE06-D3(BJ)": 1.9, "rev-vdW-DF2": 3.3, "RPBE": 3.0, "ωB97M-V on a cluster": 0.3}, "spread_in_decades": 3.0}, {"celsius": 600, "log10_per_second": {"r²SCAN+rVV10": 6.3, "HSE06-D3(BJ)": 6.3, "rev-vdW-DF2": 7.1, "RPBE": 6.9, "ωB97M-V on a cluster": 5.3}, "spread_in_decades": 1.8}]}]}, "states": {"about": "All of these are r²SCAN+rVV10's, unless a key names another method. An atom's number is its place in the cell, and a bonded neighbour is any atom within about 1.3 times the sum of the covalent radii, which at a saddle can be a mere contact. Energies count from the surface before the step, with any arriving gas far away. An imaginary wavenumber is from DFT's curvature along a direction that the optimiser's model gave, so its size is roughly a lower limit. Stiff vibrations are the harmonic ones above 1300 cm⁻¹, of the atoms around the reacting bonds alone. A slab's gap and edges are those of the whole thin slab at its k-points, surface states and underside included, so they aren't the material's own. Those points omit Γ, so they can overstate even the slab's gap, and serve only to compare states. Where a molecule has no bound empty level, its LUMO is a state of its box. The dipole is the whole cell's, and is positive where its positive end is on top. Bader's charges are left out where their basins were doubtful, and on a slab with covalent bonds between like atoms, where their signs can mislead. Hirshfeld's are on another scale, and are usually several times smaller. ", "in_order": [{"state": "the surface before the step", "is": "a minimum", "lengths_Å": {"Ge49–Ge42": 2.44}, "stiff_vibrations_per_cm": [2087, 3757], "bonded_neighbours_Å": {"Ge42": "Ge49 2.44, Ge50 2.45, Ge37 2.45, Ge34 2.47", "Ge49": "O73 1.80, Ge42 2.44, Ge41 2.45, Ge52 2.52"}, "hirshfeld_charges_e": {"Ge42": -0.01, "Ge49": 0.17}, "gap_eV": {"r²SCAN+rVV10": 1.4, "HSE06-D3(BJ)": 1.77}, "band_edges_from_the_vacuum_eV": {"r²SCAN+rVV10": {"highest_filled": -5.08, "lowest_empty": -3.68}, "HSE06-D3(BJ)": {"highest_filled": -5.32, "lowest_empty": -3.55}}, "dipole_e_Å": -0.15}, {"state": "the arriving gas", "is": "a molecule of HF", "lengths_Å": {"F85–H86": 0.92}, "stiff_vibrations_per_cm": [4055], "bonded_neighbours_Å": {"F85": "H86 0.92", "H86": "F85 0.92"}, "hirshfeld_charges_e": {"F85": -0.22, "H86": 0.22}, "homo_lumo_gap_eV": {"r²SCAN+rVV10": 9.72, "HSE06-D3(BJ)": 10.73}}, {"state": "the path's start", "is": "a minimum", "energy_eV": -0.83, "lengths_Å": {"Ge49–F85": 3.48, "Ge42–H86": 3.31, "F85–H86": 0.98, "Ge49–Ge42": 2.45}, "stiff_vibrations_per_cm": [2096, 2836, 3721], "bonded_neighbours_Å": {"Ge42": "Ge49 2.45, Ge50 2.45, Ge37 2.46, Ge34 2.47", "Ge49": "O73 1.85, Ge41 2.44, Ge42 2.45, Ge52 2.51", "F85": "H86 0.98", "H86": "F85 0.98"}, "hirshfeld_charges_e": {"Ge42": -0.01, "Ge49": 0.17, "F85": -0.2, "H86": 0.12}, "gap_eV": {"r²SCAN+rVV10": 1.39, "HSE06-D3(BJ)": 1.76}, "dipole_e_Å": -0.26}, {"state": "the saddle", "is": "a saddle", "energy_eV": 1.01, "lengths_Å": {"Ge49–F85": 2.13, "Ge42–H86": 1.94, "F85–H86": 1.05, "Ge49–Ge42": 3.22}, "angles_deg": {"H86–F85–Ge49": 85, "Ge42–Ge49–F85": 64, "F85–H86–Ge42": 164, "Ge49–Ge42–H86": 45}, "stiff_vibrations_per_cm": [1807, 2104, 3494], "bonded_neighbours_Å": {"Ge42": "H86 1.94, Ge50 2.46, Ge34 2.47, Ge37 2.47", "Ge49": "O73 1.77, F85 2.13, Ge41 2.47, Ge52 2.48", "F85": "H86 1.05, Ge49 2.13", "H86": "F85 1.05, Ge42 1.94"}, "hirshfeld_charges_e": {"Ge42": -0.07, "Ge49": 0.28, "F85": -0.14, "H86": 0.06}, "gap_eV": {"r²SCAN+rVV10": 1.25, "HSE06-D3(BJ)": 1.62}, "dipole_e_Å": -0.22}, {"state": "the path's end", "is": "a minimum", "energy_eV": -0.13, "lengths_Å": {"Ge49–F85": 1.78, "Ge42–H86": 1.53, "F85–H86": 2.33, "Ge49–Ge42": 3.69}, "stiff_vibrations_per_cm": [2093, 2098, 3546], "bonded_neighbours_Å": {"Ge42": "H86 1.53, Ge34 2.42, Ge37 2.42, Ge50 2.44", "Ge49": "O73 1.78, F85 1.78, Ge52 2.48, Ge41 2.53", "F85": "Ge49 1.78", "H86": "Ge42 1.53"}, "hirshfeld_charges_e": {"Ge42": 0.03, "Ge49": 0.33, "F85": -0.24, "H86": -0.08}, "gap_eV": {"r²SCAN+rVV10": 1.42, "HSE06-D3(BJ)": 1.79}, "dipole_e_Å": -0.38}]}, "structures": {"about": "Positions in Å of the reacting groups and the atoms that hold them, with the vacuum along +z. The minima and saddles are r²SCAN+rVV10's. The slab is periodic in its plane, so two bonded atoms may be printed a cell apart.", "the path's start": "Ge34 5.65 8.49 12.73; Ge37 8.49 5.66 12.48; Ge41 4.31 4.15 13.92; Ge42 7.14 7.00 14.03; Ge49 6.18 5.08 15.19; Ge50 9.02 7.95 15.29; Ge52 7.98 3.33 15.29; O73 5.64 5.60 16.87; F85 5.84 8.06 16.95; H86 5.69 7.09 17.00", "the saddle": "Ge34 5.71 8.49 12.71; Ge37 8.41 5.67 12.56; Ge41 4.27 4.10 14.01; Ge42 7.02 6.96 14.14; Ge49 6.04 4.34 15.72; Ge50 8.99 7.98 15.19; Ge52 8.18 3.13 15.34; O73 5.55 3.47 17.19; F85 5.98 6.17 16.80; H86 6.25 6.61 15.89", "the path's end": "Ge34 5.66 8.56 12.61; Ge37 8.47 5.62 12.45; Ge41 4.33 4.14 14.17; Ge42 7.15 7.10 13.84; Ge49 6.06 4.31 16.00; Ge50 8.95 7.92 15.27; Ge52 8.14 3.11 15.37; O73 5.51 3.25 17.31; F85 6.38 5.83 16.87; H86 6.14 6.22 14.59"}, "run_times": ["search for the step's paths with the learned potential PET-MAD and D3(BJ) (86 atoms): 2,589 s on 16 vCPUs (AMD EPYC).", "starts for a second search with the learned potential PET-MAD and D3(BJ) (86 atoms): 339 s on 8 vCPUs (AMD EPYC).", "searches for saddles and their ends with a learned potential, and not DFT (86 atoms): 55 s on one shared H100.", "single points on a second search's paths with the learned potential PET-MAD and D3(BJ) (86 atoms): 47 s on 4 vCPUs (Intel Xeon).", "search for the lowest product with the learned potential PET-MAD and D3(BJ) (86 atoms): 306 s on 16 vCPUs (AMD EPYC).", "first guesses at the step's saddles with the learned potential PET-MAD and D3(BJ) (86 atoms): 256 s on 16 vCPUs (AMD EPYC).", "relaxations with a learned potential, and not DFT (86 atoms): 36 s on one shared H100.", "checks of the proposed structures with the learned potential PET-MAD and D3(BJ) (86 atoms): 24 s on 8 vCPUs (Intel Xeon).", "single points of a molecule or a capped cluster in HSE06-D3(BJ), ωB97M-V, r²SCAN+rVV10, in a triple-zeta basis, in PySCF (26 atoms): 454 s on 16 vCPUs (AMD EPYC).", "single points of a molecule or a capped cluster in HSE06-D3(BJ), ωB97M-V, r²SCAN+rVV10, in a triple-zeta basis, in PySCF (2 atoms): 10 s on 8 vCPUs (AMD EPYC).", "single points of a molecule or a capped cluster in HSE06-D3(BJ), ωB97M-V, r²SCAN+rVV10, in a triple-zeta basis, in PySCF, 3 runs (28 atoms): 235 to 295 s each on 32 vCPUs (AMD EPYC, Intel Xeon)."]}